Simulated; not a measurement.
{"formula": "KRhUS3", "space_group": "Cmcm", "property": "orbital make-up of the electronic states", "method": {"name": "r²SCAN, with Löwdin's projections of the states", "program": "our DFT code", "known_error": "In our tests on 61 crystals, our DFT code and VASP agreed within 0.05 eV on a centre and 1 point on a share nine times in ten, but another choice of orbitals often changes a share by 10 to 60% of itself, and typically moves a centre by 0.1 eV, or by 0.3 for an early metal's d and 0.7 for a metal's p."}, "notes": ["Our DFT code projects the states on free atoms' orbitals, made orthogonal by Löwdin's method, and our own script averages over energy, so counts and shares are approximate.", "A shell's centre is the mean energy of the middle 80% of its filled states, over all its element's atoms, and its marks are the means around their 10% and 90% points. Its count includes its share of the bonds, so a formally empty shell has one too.", "Energies are from the Fermi level, and states are counted down to −12 eV, or −17 for K 3p, U 6d and S 3p. A shell may have gaps between its marks, so its centre is a mean and needn't be a level. Weight in a distant band can pull a mark far out, and the centre too.", "In reality the 5f states of U are much changed by spin–orbit coupling and by correlation, which are left out, so their figures are only a rough guide.", "Densities of states are of both spins, and are converged to about 5%, except beside narrow peaks and in dips. Those at the Fermi level are averaged over about 0.1 eV, so beside a steep edge they take in its tail.", "The empty d shell of K isn't projected on, though those of Ca, Sr and Ba are. So the other atoms' figures take in part of that weight, and can read up to about a fifth higher than they would beside one of those three.", "The rest of the states lies in shells that aren't named, such as most elements' outer s, or in no orbital, as between the atoms. Most metals' empty p shells aren't projected on, so their neighbours' counts and shares take in part of that weight.", "The d shell of U is wide enough to take in part of the neighbours' states, so its weight in the filled states and at the Fermi level can be too high.", "The remaining notes are on the crystal's structure and ground state.", "A partly filled 5f shell has several states in r²SCAN, and a calculation can end in one that is up to 0.1 eV per atom above the lowest, with another gap and another ranking of the magnetic orders.", "The ground state's moments on uranium are the spins alone, without the orbital moments that spin–orbit coupling brings. The real moments on uranium, and their order, may be quite different, or they may vanish.", "r²SCAN puts the filled 5f levels of uranium too high and the empty ones too low, which can close a gap, and then makes its magnetic order unreliable.", "r²SCAN can give a metal moments that are too large, or that the real one lacks, and can choose the wrong order."], "caution": "The crystal's structure or ground state is in some doubt; see the notes after the results.", "values": {"filled_shells": {"K 3p": {"electrons_per_atom": 6.0, "centre_eV": -14.34, "lower_mark_eV": -14.6, "upper_mark_eV": -14.0}, "Rh 4d": {"electrons_per_atom": 8.0, "centre_eV": -2.54, "lower_mark_eV": -5.1, "upper_mark_eV": -0.6}, "U 6d": {"electrons_per_atom": 2.8, "centre_eV": null, "lower_mark_eV": null, "upper_mark_eV": -1.0}, "U 5f": {"electrons_per_atom": 2.8, "centre_eV": -1.11, "lower_mark_eV": -3.4, "upper_mark_eV": -0.3}, "S 3p": {"electrons_per_atom": 4.4, "centre_eV": -3.65, "lower_mark_eV": -5.4, "upper_mark_eV": -1.3}}, "states_at_the_fermi_level_per_eV_per_atom": 0.34, "mean_states_per_eV_per_atom_in_ranges_from_the_fermi_level": {"−1.5 to 0 eV": 0.74, "−0.3 to 0 eV": 0.38, "0 to 0.3 eV": 0.36, "0 to 1.5 eV": 1.03}, "shares_at_the_fermi_level_percent": {"U 5f": 53, "Rh 4d": 30, "S 3p": 10, "U 6d": 3, "the rest": 2}, "states_at_the_fermi_level_per_eV_per_atom_of_its_element": {"Rh 4d": 0.61, "U 6d": 0.069, "U 5f": 1.08, "S 3p": 0.07}}, "structure": {"cell": {"a": 3.73, "b": 14.517, "c": 10.159}, "sites": [["K", "4c", 0, 0.2558, 0.25], ["Rh", "4c", 0, 0.5312, 0.25], ["U", "4a", 0, 0, 0], ["S", "4c", 0, 0.9365, 0.25], ["S", "8f", 0, 0.3722, 0.5572]], "relaxed_in": "r²SCAN", "starting_structure": "a calculated one from the Alexandria database"}, "ground_state": {"method": "r²SCAN", "program": "our DFT code", "energy_above_hull_meV_per_atom": 47, "magnetic_order": "ferromagnetic", "kind_of_order_is_decided_in_this_method": false}, "notes_on_the_results": {"notes": ["Part of U 6d lies far down, among the s bands, which pull its lower mark down to −13.2 eV, and can pull its centre too, which comes out at −4.63 eV, so neither is given as a value.", "Within 1.5 eV of the Fermi level the density of states, per eV and atom and averaged over about 0.1 eV, is highest (2.00) at +1.15 eV. Within 1.5 eV of the Fermi level it is lowest (0.32) at −0.05 eV.", "The remaining notes are on the crystal's structure and ground state.", "The magnetic order is undecided, since the lowest states are too close to rank with confidence."]}, "run_times": {"this_property": ["Our DFT code, r²SCAN single point with density of states (12 atoms, 400 k-points, 2,268-point k-mesh for the density of states, spin-polarised): 2.5 min on 16 vCPUs (Intel Xeon)."]}}